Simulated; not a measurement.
{"subject": "Diffusion of one Ti adatom on Ag(100)", "series": ["Adatoms on Ag(100), in which the adatom changes", "Ti adatoms on metals' fcc (100) faces, in which the substrate's metal changes"], "substrate": "The cell has Ag₈₀ and one adatom, in 11.53 × 11.53 Å at 90°, and is 23.7 Å high. It was cut from the fcc crystal (a = 4.077 Å in r²SCAN+rVV10), with close-packed rows along x, and its lowest 32 atoms are held. The clean slab was relaxed in each semilocal method, also from one random shake, which found nothing lower by over 0.02 eV. No other reconstruction was tried, whatever the real face does.", "method": {"r²SCAN+rVV10": "Plane-wave PAW in the DFT code, with a cutoff of 450 eV (the middle of a smooth one), 3 × 3 k-points centred on Γ, Gaussian smearing of 0.15 eV extrapolated to zero, and a dipole correction. Spin is collinear, with a free moment. Each site and saddle is converged to 0.03 eV/Å on DFT's own forces, and each saddle's DFT curvature along its path is negative or nearly zero, unless a doubt says otherwise. Forces had an SCF tolerance of 1e-6 eV an atom, which is looser than the default. Each energy had the default, and the program's search for lower electronic states.", "PBEsol": "Converged in the same way at its own lattice constant (-0.6%), with a cutoff of 420 eV. Its points began at r²SCAN+rVV10's, and it had no search of its own for other sites or paths.", "RPBE": "Converged in the same way at its own lattice constant (+3.3%), with a cutoff of 420 eV. Its points began at r²SCAN+rVV10's, and it had no search of its own for other sites or paths.", "search": "The learned potential PET-MAD-S v1.6.0 and then PET-OMat-S v1.0.0, corrected to this case's 18 r²SCAN+rVV10 points, proposed the structures. From 4 unlike places it found 1 site and traced 1 path between sites, and 2 exchanges with one surface atom, of which DFT followed the lowest if it came within about 0.6 eV of the hops. Every energy here is DFT's, but which sites a saddle joins, and the stability of each point in other directions, rest on that corrected potential.", "left_out": "The energies have no zero-point or thermal part, and no spin–orbit coupling. The cell is neutral, and the surface has no defects but those named."}, "known_errors": ["Against 87 measured barriers on flat faces, mostly of metals, r²SCAN+rVV10's median error is 26% (0.08 eV), more often too high than too low, which misses our mark of 20%. Between cases that share an adatom or a substrate and differ by over 0.1 eV, it has the right order in 169 of 186 pairs, with a mean error of 47% of the mean difference. The measurements have errors too, and those of different laboratories sometimes differ severalfold. On the 67 that all three have, the median errors are 25% in r²SCAN+rVV10, 26% in PBEsol and 19% in RPBE.", "Against 26 measured adsorption energies of metal atoms, nearly all on metals, r²SCAN+rVV10's median error is 26% (0.53 eV; always guessing the measured median gives 15%), and it binds too strongly in 21. That misses our mark of 10%.", "A harder search from other starts, begun on another potential, was made for 24 random cases of this sort. It changed none of 31 barriers by over 0.03 eV, and 2 more had a value in only one of the searches. Rearranged structures are only met by chance, and it met one over 0.1 eV below the usual search's lowest in 1 of those cases. In one its lowest site was 1.6 eV (20%) higher.", "In 15 random cases on flat metals, two more layers with a finer k-mesh and more vacuum changed barriers by a mean of 0.01 eV (2% of their mean size) and at most 0.03 eV, and adsorption energies by a mean of 0.04 eV (1% or less of their mean size) and at most 0.14 eV. In 1 case the larger cell gave no barrier. In one more the two cells' lowest sites were unlike structures, 2.8 eV apart.", "In 11 random cases on flat metals, a wider cell changed barriers by a mean of 0.01 eV (3% of their mean size) and at most 0.07 eV, and adsorption energies by a mean of 0.04 eV (1% of their mean size) and at most 0.11 eV. In one more the two cells' lowest sites were unlike structures, 1.1 eV apart."], "meanings": "An adsorption energy is from the clean slab and the free atom, and is negative where the atom binds. A barrier for hopping is the highest saddle on the lowest route that was found from the adatom's lowest site to a copy of it, less that site's energy. A structure counts as rearranged, and not as a site, if an atom of the slab has left its place, or if the adatom lies over 2 Å below where it would touch the slab from above (by covalent radii). In an exchange the adatom takes a surface atom's place, and that atom becomes the adatom. Its barrier also counts from the lowest site.", "energies_eV": {"barrier for hopping, in the easiest direction": {"r²SCAN+rVV10": 0.559, "PBEsol": 0.69, "RPBE": 0.589}, "barrier for exchange with a surface atom": {"r²SCAN+rVV10": 0.566, "PBEsol": 0.528, "RPBE": 0.312}, "adsorption energy": {"r²SCAN+rVV10": -2.795, "PBEsol": -3.411, "RPBE": -2.494}}, "agreement_between_methods": ["The barrier for hopping spans 0.131 eV among these 3 methods, or 21% of their mean size.", "The adsorption energy spans 0.917 eV among these 3 methods, or 32% of their mean size.", "Of the easiest hop and exchange, exchange is lower in PBEsol and RPBE, while the two lie within 0.02 eV in r²SCAN+rVV10.", "They agree on the sign of each energy that more than one of them gives."], "rates_per_second": {"about": "At 25, 100, 250 and 400 °C, for crossing one copy of that saddle from the site that its barrier counts from, by transition-state theory with no tunnelling or recrossing. Every method takes r²SCAN+rVV10's prefactors, which treat the adatom alone, on a held slab, as a quantum harmonic oscillator. The prefactors haven't been checked against measurements, and an error of 0.1 eV in a barrier changes a rate 49-fold at 25 °C and 5.6-fold at 400 °C.", "hopping, in the easiest direction": {"prefactor": "5.0e12, 5.0e12, 5.0e12, 4.9e12 (from vibrations of 4.0, 4.0 and 4.7 THz at the site, and 3.1 and 4.9 THz across the saddle)", "r²SCAN+rVV10": "1.8e3, 1.4e5, 2.0e7, 3.2e8", "PBEsol": "1.1e1, 2.4e3, 1.1e6, 3.4e7", "RPBE": "5.6e2, 5.5e4, 1.0e7, 1.9e8", "fastest_over_slowest": "1.6e2, 59, 18, 9.6"}, "exchange with a surface atom": {"prefactor": "5.0e12, 5.0e12, 5.0e12, 4.9e12 (assumed to be that for hopping in the easiest direction, so these rates may be tenfold off or more)", "r²SCAN+rVV10": "1.4e3, 1.1e5, 1.7e7, 2.9e8", "PBEsol": "6.0e3, 3.7e5, 4.1e7, 5.5e8", "RPBE": "2.7e7, 3.0e8, 4.9e9, 2.3e10", "fastest_over_slowest": "2.0e4, 2.7e3, 2.8e2, 80"}}, "routes_in_r²SCAN+rVV10": {"barrier for hopping, in the easiest direction": "Routes of this height span the whole plane. On the corrected potential one of them has 1 move, of 2.9 Å, and advances by (0.0, 2.9) Å.", "barrier for exchange with a surface atom": "On the corrected potential the Ag atom that is pushed out ends 4.1 Å from where the adatom was."}, "sites_and_saddles_in_r²SCAN+rVV10": {"lowest site": {"place": "a fourfold hollow", "nearest_neighbours_A": "4 Ag at 2.72", "height_over_the_clean_slab's_outermost_atom_A": 1.71, "most_displaced_atom_of_the_slab": "Ag, by 0.08 Å", "adatom's_Bader_charge_e": 0.97, "adatom's_Hirshfeld_moment_muB": 2.06, "cell's_moment_muB": 2.34, "change_in_the_work_function_eV": -0.51, "atoms_around_the_adatom_A": "Ti 0.00 0.00 0.00; Ag 1.49 -1.49 -1.71; Ag 1.49 1.50 -1.71; Ag -1.50 -1.49 -1.71; Ag -1.50 1.50 -1.71; Ag 0.00 0.00 -3.70"}, "saddle of the hop": {"energy_over_the_lowest_site_eV": 0.559, "place": "a bridge", "nearest_neighbours_A": "2 Ag at 2.65", "height_over_the_clean_slab's_outermost_atom_A": 2.04, "most_displaced_atom_of_the_slab": "Ag, by 0.15 Å", "adatom's_Bader_charge_e": 0.75, "adatom's_Hirshfeld_moment_muB": 2.56, "cell's_moment_muB": 2.96, "change_in_the_work_function_eV": -0.63, "adatom's_rough_share_of_the_motion_along_the_path": 0.93, "atoms_around_the_adatom_A": "Ti 0.00 0.00 0.00; Ag -1.53 0.00 -2.16; Ag 1.54 0.00 -2.16; Ag -1.43 -2.83 -1.98; Ag -1.43 2.83 -1.98; Ag 1.44 2.83 -1.98; Ag 1.44 -2.83 -1.98"}, "saddle of the exchange": {"energy_over_the_lowest_site_eV": 0.566, "nearest_neighbours_A": "2 Ag at 2.63, 1 Ag at 2.65, 1 Ag at 2.86, 1 Ag at 3.12", "height_over_the_clean_slab's_outermost_atom_A": 1.18, "most_displaced_atom_of_the_slab": "Ag, by 1.54 Å, with its neighbours 2 Ag at 2.62, 1 Ti at 2.65, 1 Ag at 2.91, 1 Ag at 2.94 Å", "adatom's_Bader_charge_e": 1.09, "adatom's_Hirshfeld_moment_muB": 1.86, "cell's_moment_muB": 2.15, "change_in_the_work_function_eV": -0.22, "adatom's_rough_share_of_the_motion_along_the_path": 0.36, "atoms_around_the_adatom_A": "Ti 0.00 0.00 0.00; Ag 2.04 -1.13 -1.23; Ag -1.13 2.04 -1.23; Ag -1.87 -1.87 -0.25; Ag 1.84 1.84 -1.17; Ag 0.38 0.38 -3.08; Ag -2.46 0.45 -3.14; Ag 0.45 -2.46 -3.14"}, "end of the exchange": {"nearest_neighbours_A": "1 Ag at 2.76, 1 Ag at 2.86, 2 Ag at 2.87, 2 Ag at 2.88, 1 Ag at 2.93, 2 Ag at 2.96", "height_over_the_clean_slab's_outermost_atom_A": 0.05, "most_displaced_atom_of_the_slab": "Ag, by 2.75 Å, with its neighbours 1 Ag at 2.74, 2 Ag at 2.75, 1 Ti at 2.76 Å", "place": "in the place of the atom that it pushed out", "adatom's_Bader_charge_e": 1.2, "adatom's_Hirshfeld_moment_muB": 1.72, "cell's_moment_muB": 2.14, "change_in_the_work_function_eV": -0.13, "atoms_around_the_adatom_A": "Ti 0.00 0.00 0.00; Ag -1.49 -1.50 1.77; Ag 1.40 1.40 -2.07; Ag 2.87 -0.04 -0.07; Ag -0.04 2.87 -0.07; Ag -1.48 1.38 -2.05; Ag 1.38 -1.48 -2.05; Ag -1.48 -1.48 -2.05; Ag -2.96 -0.01 -0.02; Ag -0.01 -2.96 -0.02; Ag 2.82 2.82 -0.05; Ag 2.83 -2.91 -0.05; Ag -2.91 2.83 -0.05; Ag -0.04 -0.04 -4.09; Ag -2.96 -2.96 -0.05"}}, "clean_surface": {"work_function_eV": {"r²SCAN+rVV10": 4.29, "PBEsol": 4.39, "RPBE": 4.06}, "top_layer's_d_band_centre_from_the_Fermi_level_eV": {"r²SCAN+rVV10": {"Ag": -4.38}}}, "free_atom": {"moment_muB": {"r²SCAN+rVV10": 4.0, "PBEsol": 4.0, "RPBE": 3.7}, "note": "Each is that method's lowest state, while the real atom has 2 unpaired electrons (by ASE's table)."}, "run_times": ["r²SCAN+rVV10 relaxation of a bulk metal in the DFT code (1 atoms): 8 s on 8 vCPUs (AMD EPYC).", "r²SCAN+rVV10 relaxation of a clean slab (80 atoms): 456 s on 16 vCPUs (AMD EPYC).", "search for sites and paths on the learned potential PET-MAD-S v1.6.0 (81 atoms): 158 s on 8 vCPUs (Intel Xeon).", "r²SCAN+rVV10 single points that steer the search in the DFT code, 5 runs (81 atoms): 13 to 35 s each on one H100.", "search for sites and paths on the learned potential PET-OMat-S v1.0.0, corrected to the DFT points so far, 3 runs (81 atoms): 117 to 136 s each on 8 vCPUs (AMD EPYC, Intel Xeon).", "r²SCAN+rVV10 points that settle a minimum, and its search for lower states, in the DFT code, 2 runs (81 atoms): 45 to 46 s each on one H100.", "r²SCAN+rVV10 points that settle a saddle, and its search for lower states, in the DFT code, 2 runs (81 atoms): 63 to 116 s each on one H100.", "r²SCAN+rVV10 single point of a clean slab, with the search for lower states, in the DFT code (80 atoms): 440 s on 16 vCPUs (AMD EPYC).", "r²SCAN+rVV10 states of a free atom in the DFT code (1 atoms): 146 s on 8 vCPUs (AMD EPYC).", "r²SCAN+rVV10 single points for the adatom's vibrations in the DFT code, 2 runs (81 atoms): 60 to 83 s each on one H100.", "PBEsol relaxation of a bulk metal in the DFT code (1 atoms): 8 s on 8 vCPUs (AMD EPYC).", "PBEsol relaxation of a clean slab, 2 runs (80 atoms): 26 to 237 s each on 16 vCPUs (AMD EPYC).", "PBEsol single point of a clean slab, with the search for lower states, in the DFT code (80 atoms): 247 s on 16 vCPUs (AMD EPYC).", "PBEsol states of a free atom in the DFT code (1 atoms): 24 s on 8 vCPUs (AMD EPYC).", "PBEsol points that settle a minimum, and its search for lower states, in the DFT code (81 atoms): 35 s on one H100.", "PBEsol points that settle a saddle, and its search for lower states, in the DFT code, 2 runs (81 atoms): 39 to 45 s each on one H100.", "RPBE relaxation of a bulk metal in the DFT code (1 atoms): 8 s on 8 vCPUs (AMD EPYC).", "RPBE relaxation of a clean slab, 2 runs (80 atoms): 24 to 261 s each on 16 vCPUs (AMD EPYC).", "RPBE single point of a clean slab, with the search for lower states, in the DFT code (80 atoms): 280 s on 16 vCPUs (AMD EPYC).", "RPBE states of a free atom in the DFT code (1 atoms): 65 s on 8 vCPUs (AMD EPYC).", "RPBE points that settle a minimum, and its search for lower states, in the DFT code (81 atoms): 34 s on one H100.", "RPBE points that settle a saddle, and its search for lower states, in the DFT code, 2 runs (81 atoms): 46 to 49 s each on one H100."]}